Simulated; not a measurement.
{"formula": "NdIr2", "space_group": "Fd-3m", "property": "relaxed structure and ground state", "method": {"name": "PBE+D3", "program": "our DFT code", "in_general": "The crystal is relaxed with density functional theory in our DFT code, a plane-wave PAW code, using PBE+D3, with spin. That is PBE, a GGA functional, with the D3(BJ) correction for dispersion forces. DFT starts from a learned potential's guess (PET-MAD or PET-OMat) where that lies near the starting structure, and from the starting structure too where the guess goes far. A few collinear magnetic orders are tried wherever a moment survives, and the relaxation keeps the starting symmetry unless such an order lowers it. All this is at 0 K, for perfectly ordered crystals, without zero-point energy, spin–orbit coupling or a Hubbard U.", "caveats": ["Holding 4f in the core can leave false steps in formation energy against La and Lu, which keep it in the valence. We haven't measured them in PBE+D3. A frozen 4f shell overstates the lanthanides' contraction. In our r²SCAN tests against measured cells, insulators' volumes were typically 2% too large with Pr or Nd and 1 to 2% too small with Dy to Tm, against 0.5% too large with Y, La or Lu.", "Our PAW files hold the 4f electrons of Nd in the core, as those of a trivalent ion, so its 4f moments and levels are left out unless a method treats that shell by name."]}, "notes": ["Nd is calculated as trivalent, with its 4f electrons held in the core, so their moment and levels are left out. Its PAW file is pslibrary's, regenerated by Quantum ESPRESSO 7.5's atomic code with an added f projector that was set by agreement with VASP.", "Holding 4f in the core can leave false steps in formation energy against La and Lu, which keep it in the valence. We haven't measured them in PBE+D3. A frozen 4f shell overstates the lanthanides' contraction. In our r²SCAN tests against measured cells, insulators' volumes were typically 2% too large with Pr or Nd and 1 to 2% too small with Dy to Tm, against 0.5% too large with Y, La or Lu."], "values": {"volume_Å3_per_atom": 18.43, "density_g_per_cm3": 15.87, "formation_energy_eV_per_atom": -0.676, "band_gap_eV": 0.0, "magnetic_order_without_4f_moments": "none"}, "structure": {"origin_choice": 2, "cell": {"a": 7.62}, "sites": [["Nd", "8a", 0.125, 0.125, 0.125], ["Ir", "16d", 0.5, 0.5, 0.5]], "relaxed_in": "PBE+D3", "starting_structure": "a measured one from the Crystallography Open Database", "before_relaxation": {"space_group": "Fd-3m", "origin_choice": 2, "cell": {"a": 7.605}, "sites": [["Nd", "8a", 0.125, 0.125, 0.125], ["Ir", "16d", 0.5, 0.5, 0.5]]}}, "measured": ["Measured at an unlisted temperature: a = 7.605 Å (Lawrence et al., Physical Review B 29, 568, 1984; COD 1538594). The relaxed volume is 0.6% larger."], "notes_on_the_results": {"notes": ["Relaxed NdIr₂: space group Fd-3m, 6 atoms in the primitive cell, 18.43 Å³ per atom, 15.87 g/cm³", "Neighbours: Nd has 12 Ir at 3.16 Å and 4 Nd at 3.30 Å. Ir has 6 Ir at 2.69 Å and 6 Nd at 3.16 Å [icosahedron].", "Formation energy: −0.676 eV per atom, from double hcp Nd (space group P6_3/mmc) and fcc Ir (space group Fm-3m).", "Magnetism: no moments. No lower state came from starting with parallel spins. Nd's 4f moment is left out, since its 4f electrons are held in the core.", "Band gap (PBE+D3): none, so it is a metal. The density of states at the Fermi level, averaged over about 0.1 eV, is 0.46 per eV per atom."]}, "run_times": {"this_calculation": ["Our DFT code, PBE+D3 single point, 5 runs (6 atoms): from 1 s (7×7×7 k-mesh, light settings) to 4 s (7×7×7 k-mesh, spin-polarised, light settings) on 4 vCPUs (AMD EPYC), summing to 11 s.", "Our DFT code, PBE+D3 relaxation (6 atoms, 7×7×7 k-mesh, 5 steps): 6 s on 4 vCPUs (AMD EPYC).", "Our DFT code, PBE+D3 single point with band energies (6 atoms, 432 k-points, bands at 72 k-points): 4 s on 4 vCPUs (AMD EPYC).", "s-dftd3, D3 dispersion energies at several volumes (6 atoms): 1 s on 4 vCPUs (AMD EPYC).", "Together these used 88 vCPU-seconds."]}}